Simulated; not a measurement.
{"formula": "Cr(NH3)4ICl2", "space_group": "C2/m", "property": "refractive index and optical absorption", "method": {"name": "r²SCAN+U+rVV10 by independent particles, moved to HSE06's gap, without excitons, local fields, phonons or spin–orbit coupling", "program": "dft", "known_error": "We have no test on magnets, and in our tests on 54 other crystals with direct gaps over 1.2 eV, it missed the refractive index measured below the gap by 3% on average."}, "notes": ["In a magnet one shift for all transitions is crude, and those within an ion's own shell, which colour many such crystals, are missing. If p, d or f levels of I form a band edge, spin–orbit coupling mixes them, which can brighten a weak or forbidden transition, though not one that parity forbids, and can shrink the spread between polarisations.", "Spin–orbit coupling, which is left out, narrows the band gap by an estimated 0.21 eV, and may move the onsets by as much.", "The onsets share the error of HSE06's gap. In our tests on 44 magnetic insulators of 3d metals, HSE06 missed the measured gap, mostly an edge of absorption, by 0.7 eV on average, and was usually too wide.", "The remaining notes are on the crystal's structure and ground state.", "In our tests on oxides, the gap in r²SCAN with a U missed measured ones by 0.5 eV on average, and was about as often too wide as too narrow.", "With spin–orbit coupling a gap in r²SCAN+U+rVV10 is usually too narrow, so it needn't be nearer the real one than the gap without.", "r²SCAN+U+rVV10 can choose the wrong magnetic order, or give one to a crystal that really has none."], "caution": "The crystal's structure or ground state is in some doubt; see the notes after the results.", "values": {"refractive_index_at_long_wavelengths": 1.74, "electronic_permittivity": 3.04, "refractive_index_at_589_nm": 1.78, "refractive_index_at_589_nm_by_polarisation": {"at 34° from c": 1.74, "along b": 1.75, "at 15° from a": 1.84}, "birefringence_at_long_wavelengths": 0.092, "birefringence_at_589_nm": 0.106, "abbe_number": 29, "onset_of_direct_absorption_at_1_per_μm_eV": 4.15, "onset_above_band_gap_eV": 0.04, "onset_of_direct_absorption_at_10_per_μm_eV": 4.21, "direct_absorption_at_589_nm_per_μm": 0, "efficiency_of_an_ideal_solar_cell_0.5_μm_thick_by_direct_absorption_percent": 0.0}, "structure": {"cell": {"a": 9.803, "b": 8.453, "c": 5.906, "beta": 109.32}, "sites": [["Cr", "2a", 0, 0, 0], ["N", "8j", 0.1281, 0.1725, 0.2208], ["H", "8j", 0.0903, 0.203, 0.3561], ["H", "8j", 0.1369, 0.2751, 0.1359], ["H", "8j", 0.2319, 0.133, 0.2983], ["I", "2d", 0, 0.5, 0.5], ["Cl", "4i", 0.1604, 0, 0.7813]], "relaxed_in": "r²SCAN+U+rVV10 (U = 1 eV on Cr)", "starting_structure": "a calculated one from the Materials Project"}, "ground_state": {"method": "r²SCAN+U+rVV10", "program": "dft", "energy_above_hull_meV_per_atom": 0, "magnetic_order": "antiferromagnetic", "kind_of_order_is_decided_in_this_method": false}, "notes_on_the_results": {"notes": ["Every transition is moved up by 0.92 eV, which makes the least direct gap 4.15 eV, as in HSE06. The band gap in HSE06 is 4.11 eV, and without phonons nothing is absorbed between the two.", "The transition across r²SCAN+U+rVV10's least direct gap is forbidden or nearly so: its Kane energy 2|p|²/m is under 0.01 eV. The first transition at that point whose mean Kane energy is 1 eV or more lies 2.03 eV higher. But absorption is strong just above that gap, so the transition across the least direct gap doesn't describe the edge.", "Some polarisation reaches 1 per μm at 4.15 eV, and at 4.41 eV all of them do, a spread of 0.26 eV. The first polarisation lies at 30° from a and the last at 54° from c, 85° apart.", "Up to 11 eV, the mean ε₂, smoothed by 0.1 eV, has peaks of 0.61 at 4.3 eV, 4.3 at 6.2 eV and 5.2 at 7.7 eV.", "The remaining notes are on the crystal's structure and ground state.", "The magnetic order is undecided, since the lowest states are too close to rank with confidence.", "The gap depends on the order: in r²SCAN+U+rVV10 and on the same k-points, another state, with a net moment of 3.0 μB per formula unit, has a gap that is 0.11 eV narrower."]}, "run_times": {"this_property": ["HSE06 single point with band energies (40 atoms, 16 k-points, bands at 4 k-points, spin-polarised): 40 s on 16 vCPUs (AMD EPYC).", "r²SCAN+U+rVV10 single point with independent-particle optics (40 atoms, 98 k-points, 193 bands, k·p interpolation between the k-points, spin-polarised): 89 s on 16 vCPUs (AMD EPYC).", "r²SCAN+U+rVV10 single point with independent-particle optics (40 atoms, 98 k-points, 1 k-point for the optics, 69 empty bands, spin-polarised): 39 s on 16 vCPUs (AMD EPYC).", "Together these used 45 vCPU-minutes."]}}